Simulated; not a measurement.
{"formula": "C8H15AlN4O8P2", "space_group": "P-1", "property": "spin–orbit splittings at the band edges", "method": {"name": "r²SCAN with spin–orbit coupling", "program": "dft", "known_error": "In our tests on 11 semiconductors with no atom heavier than tellurium, r²SCAN's split-off energies were typically 5% under the measured ones (in Carrier and Wei, arXiv:cond-mat/0403409), while its gaps are usually too narrow, and its spin splittings have had only one test against measurement (Sakano et al., arXiv:1205.3005)."}, "notes": ["The bands, and so the gap, were made self-consistent with spin–orbit coupling, with no atom moved.", "The crystal has an inversion, which with time reversal keeps every level twofold, so no band's spins are split.", "Coordinates of k are in the reciprocal axes of the conventional cell.", "The remaining notes are on the crystal's structure and ground state.", "The gap in r²SCAN+rVV10 is typically 20 to 30% too narrow, by our tests."], "structure": {"cell": {"a": 8.422, "b": 9.465, "c": 9.988, "alpha": 109.28, "beta": 90.65, "gamma": 105.17}, "sites": [["Al", "2i", 0.2407, 0.4901, 0.4548], ["C", "2i", 0.0548, 0.9111, 0.7754], ["C", "2i", 0.1488, 0.8938, 0.8774], ["C", "2i", 0.1722, 0.1454, 0.933], ["C", "2i", 0.2174, 0.3152, 0.0085], ["C", "2i", 0.3193, 0.1327, 0.5659], ["C", "2i", 0.3289, 0.9936, 0.5712], ["C", "2i", 0.3871, 0.7399, 0.117], ["C", "2i", 0.5082, 0.8199, 0.2452], ["P", "2i", 0.0067, 0.3913, 0.6735], ["P", "2i", 0.4983, 0.3249, 0.2961], ["O", "2i", 0.0442, 0.7656, 0.3117], ["O", "2i", 0.0955, 0.3881, 0.5378], ["O", "2i", 0.1252, 0.5194, 0.8047], ["O", "2i", 0.1444, 0.5468, 0.3345], ["O", "2i", 0.3371, 0.3534, 0.3587], ["O", "2i", 0.3781, 0.6554, 0.5769], ["O", "2i", 0.4279, 0.5516, 0.7707], ["O", "2i", 0.4616, 0.1587, 0.1938], ["N", "2i", 0.0714, 0.068, 0.8123], ["N", "2i", 0.2204, 0.0409, 0.9743], ["N", "2i", 0.4216, 0.2469, 0.6808], ["N", "2i", 0.4358, 0.0261, 0.6892], ["H", "2i", 0.0179, 0.173, 0.3207], ["H", "2i", 0.0215, 0.1256, 0.7563], ["H", "2i", 0.1532, 0.3434, 0.1042], ["H", "2i", 0.1705, 0.7901, 0.8869], ["H", "2i", 0.1825, 0.3727, 0.9395], ["H", "2i", 0.249, 0.5328, 0.7933], ["H", "2i", 0.2501, 0.161, 0.4921], ["H", "2i", 0.2626, 0.7424, 0.1459], ["H", "2i", 0.2688, 0.8767, 0.5013], ["H", "2i", 0.3069, 0.0744, 0.063], ["H", "2i", 0.3498, 0.3607, 0.0436], ["H", "2i", 0.4178, 0.7963, 0.0375], ["H", "2i", 0.3875, 0.6188, 0.0695], ["H", "2i", 0.4354, 0.3662, 0.7107], ["H", "2i", 0.4709, 0.9466, 0.7266]], "relaxed_in": "r²SCAN+rVV10", "starting_structure": "a measured one from the Crystallography Open Database"}, "values": {"r²SCAN_gap_without_the_coupling_eV": 4.86, "r²SCAN_gap_with_the_coupling_eV": 4.87, "valence_top_at": "near k = (−0.25, 0.42, 0.25)", "conduction_bottom_at": "zone-boundary point k = (0, 0, 0.5)", "valence_spin_splitting_meV": 0, "valence_spin_splitting_coefficient_α_eV_Å": 0, "conduction_spin_splitting_meV": 0, "conduction_spin_splitting_coefficient_α_eV_Å": 0}, "ground_state": {"method": "r²SCAN+rVV10", "program": "dft", "energy_above_hull_meV_per_atom": 117, "magnetic_order": "none"}, "notes_on_the_results": {"notes": ["Without the coupling, neither edge is a threefold level that lies clear of the other bands, so no split-off energy is given."]}, "run_times": {"this_property": ["r²SCAN single point, 2 runs (76 atoms): 11 s (18 k-points) and 20 s (60 k-points) on 16 vCPUs (AMD EPYC).", "r²SCAN single point with band energies, 2 runs (76 atoms, 18 k-points): 20 s (bands at 22 k-points) and 41 s (bands at 70 k-points) on 16 vCPUs (AMD EPYC).", "r²SCAN+SOC single point with band energies (76 atoms, 18 k-points, with a search for the band edges over many further k-points): 44 s on 16 vCPUs (AMD EPYC).", "Together these used 36 vCPU-minutes."]}}